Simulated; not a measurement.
{"formula": "VFe2Ir5", "space_group": "Fmm2", "property": "Mössbauer parameters", "of": {"nucleus": "193Ir"}, "method": {"name": "r²SCAN", "program": "dft", "known_error": "These runs use the DFT code's usual PAW data, as the ground state did."}, "notes": ["The hyperfine field rests on the calculated magnetic order, leaves out its orbital and dipolar parts, which can be as large, and isn't given as a value. It has hardly been tested at this nucleus, and may be several times off.", "Spin–orbit coupling is left out, which can move the gradients at and beside Ir. In our tests it moved some heavy elements' by next to nothing, and Bi's in Bi₂Se₃ by over half.", "The gradients are those of the magnetic state, whose order, uneven filling of the orbitals or slight distortion can give a site a gradient or an asymmetry that the structure's symmetry forbids.", "The remaining notes are on the crystal's structure and ground state.", "r²SCAN puts the magnetic metals Cr, Fe and Co too low in energy beside many of their compounds, so one that has been made can seem unstable, most of all where that element is among its competing phases.", "r²SCAN can give a metal moments that are too large, or that the real one lacks, and can choose the wrong order."], "values": {"sites": {"Ir1": {"isomer_shift_mm_per_s": 0.77, "quadrupole_splitting_mm_per_s": -0.75, "Vzz_1e21_V_per_m2": -4.49, "asymmetry": 0.75, "Vzz_axis": "along a (towards a neighbouring V)", "contact_hyperfine_field_T": null}, "Ir2": {"isomer_shift_mm_per_s": 0.62, "quadrupole_splitting_mm_per_s": 1.09, "Vzz_1e21_V_per_m2": 6.44, "asymmetry": 0.77, "Vzz_axis": "along c", "contact_hyperfine_field_T": null}, "Ir3": {"isomer_shift_mm_per_s": 0.69, "quadrupole_splitting_mm_per_s": -0.83, "Vzz_1e21_V_per_m2": -5.0, "asymmetry": 0.71, "Vzz_axis": "along a (towards a neighbouring Ir)", "contact_hyperfine_field_T": null}}, "mean_isomer_shift_mm_per_s": 0.68}, "structure": {"cell": {"a": 5.444, "b": 8.584, "c": 9.286}, "sites": [["V", "4a", 0, 0, 0], ["Fe", "8c", 0, 0.2471, 0.3278], ["Ir", "4a", 0, 0, 0.4992], ["Ir", "8b", 0.25, 0.25, 0.0783], ["Ir", "8d", 0.249, 0, 0.757]], "relaxed_in": "r²SCAN", "starting_structure": "a calculated one from the Alexandria database"}, "ground_state": {"method": "r²SCAN", "program": "dft", "energy_above_hull_meV_per_atom": 107, "magnetic_order": "antiferromagnetic"}, "notes_on_the_results": {"notes": ["The parameters are for atoms at rest. Velocities are for the γ ray of 73 keV. The splitting has the sign of eQVzz, for the ground level's tabulated quadrupole moment Q of +751 mb (Stone, IAEA, INDC(NDS)-0833, 2021). A site's number counts its element's sites in the structure's order.", "At Ir1 the calculation gives a contact hyperfine field of size 14.1 T.", "At Ir2 the calculation gives a contact hyperfine field of zero.", "At Ir3 the calculation gives a contact hyperfine field of size 4.9 T.", "By Löwdin's projections in the DFT code, Ir1's d orbitals hold 7.88 electrons, and dxy + dx²−y² − (dxz + dyz)/2 − dz² is −0.04, with z along the axis of Vzz; Ir2's d orbitals hold 7.97 electrons, and dxy + dx²−y² − (dxz + dyz)/2 − dz² is −0.11, with z along the axis of Vzz; Ir3's d orbitals hold 7.99 electrons, and dxy + dx²−y² − (dxz + dyz)/2 − dz² is +0.04, with z along the axis of Vzz. These counts move charge from anions to cations, so they compare only between sites with like neighbours, and to about 0.03 electron. A positive imbalance makes Vzz more positive, but uneven p orbitals, which aren't counted, often outweigh it.", "The isomer shift is against Ir metal, from the density at the nucleus by a straight line that is fitted to the measured shifts of 7 sites. So few sites make the known error itself unsure, and five of them are complex ions, which we calculated in salts of our own choice."]}, "run_times": {"this_property": ["r²SCAN single point with electric field gradients (16 atoms, 900 k-points, spin-polarised): 3.7 min on 16 vCPUs (Intel Xeon).", "r²SCAN single point with electric field gradients on a coarser k-mesh as a check (16 atoms, 448 k-points, spin-polarised): 2.5 min on 16 vCPUs (Intel Xeon).", "r²SCAN single point (16 atoms, 448 k-points, spin-polarised): 2.9 min on 16 vCPUs (Intel Xeon).", "Together these used 2.4 vCPU-hours."]}}